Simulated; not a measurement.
{"material": "amorphous SiO₂/largely crystalline HfO₂ with an oxide layer of 75% Sn and 25% Tc", "family": "dipole layers between amorphous silica and largely crystalline hafnia", "design": {"dopant": "Tc", "codopant": "Sn", "share": 75}, "added_cations_1e14_per_cm2": {"Sn": 5.44, "Tc": 1.81}, "method": "Learned potentials made this structure. NEP89 quenched the two films, and PET-MAD relaxed them, and then, with every mass set to 25 u, melted the middle of the stack at 5000 K, held it at 3200 K for 4.5 ps, cooled it to 1400 K in 9 ps and then to 100 K, and relaxed it. r²SCAN at 500 eV (PAW, Γ point, dipole correction) then relaxed it for up to 12 steps, towards 0.12 eV/Å. Atoms tagged 0 stayed where the potentials put them, and those tagged 2 moved as one body. The undoped stacks' and crystalline oxides' values were calculated beforehand in the DFT code, with the same PAW files. A threshold shift is the vacuum step of a blank, which is the same stack with a layer of HfO₂, less this stack's. In trials with Tc alone, no chain of bonds joined the silica to the hafnia in 8 of 11 cells. The shift of such a cell is that of two separate faces with the oxide between them, and not of a bonded gate stack.", "check_against_measurements": "This method missed its check: for six elements, differences between mean shifts were 0.32 V off, where 0.25 was allowed and predicting no change gives 0.44. That supports a large change's direction, and not its size. The other quantities are unchecked. No measured shift was compared for Sn. No measured shift was compared for Tc.", "limits": "There is no silicon channel, gate metal or fixed charge, and the layer was put at the interface by hand. The potentials have no explicit long-range electrostatics. PET-MAD's energies favour large dipoles more than r²SCAN's do, so it probably exaggerates differences between layers. The slab's free faces can set its gap. The melt's height is fixed by an assumed volume for each oxide, which the added thickness mostly repeats.", "note": "This is one small glass. Its step scatters from glass to glass by 0.6 to 1.2 V, depending on the layer, so only the mean of many is a prediction. A state's shares are as the DFT code divides it among the atoms, and another division would give other shares.", "zero_of_the_shifts": "The blank only adds HfO₂ to HfO₂, which should shift nothing, yet its vacuum step lies 0.26 ± 0.05 V from that of the stack with no layer, for an unknown cause. So the zero of these shifts is unsure by about that much, and those from the blank were mostly more negative than the measured ones.", "threshold_shift_of_all_cells_V": {"mean": 0.016, "standard_error": 0.079, "cells": 110, "mean_from_the_stack_with_no_layer": 0.303}, "r2SCAN": {"vacuum_step_hafnia_less_silica_eV": -1.29, "slab_gap_eV": 2.237, "highest_filled_state_shares": {"O": 0.95, "Si": 0.0, "Hf": 0.03, "Sn": 0.01, "Tc": 0.0}, "lowest_empty_state_shares": {"O": 0.51, "Si": 0.0, "Hf": 0.01, "Sn": 0.02, "Tc": 0.45}, "threshold_shift_V": -0.106, "largest_force_left_eV_per_angstrom": 0.113, "dopants": {"Sn": {"effective_coordination_number": 4.89, "oxygen_bond_angstrom": 2.022, "share_of_its_oxygens_on_Si": 0.19, "share_of_its_oxygens_on_Hf": 0.65}, "Tc": {"effective_coordination_number": 3.93, "oxygen_bond_angstrom": 1.714, "share_of_its_oxygens_on_Si": 0.0, "share_of_its_oxygens_on_Hf": 0.5}}, "Si_O_Si_bridges": 45, "oxygens_on_one_Si": 6, "O_O_bonds": 0}, "structure_from_the_learned_potentials": {"cell_angstrom": [10.5, 10.5, 30.0], "elements": "O O Si O Si O O O O O Si Si O O O O O O O Si O O Si O O O O O Si O O O O Si O Si O Si O O Si O O O Si O O O Si O Si Si Si Si Si O O O O O O O O O Si Si Si Si O Si O Si O O O Hf O O O O O O O Hf Hf O O O O O Hf Hf O O O O O O Hf Hf O O Hf O Hf O O Hf Hf O Hf Hf O O Hf O Hf O O Hf O O O O O O Hf O Hf O O Hf O O O Hf O Hf Hf O O Hf Hf O O Sn O Sn O O O O Sn O O Sn O O O O Sn O Tc Sn Tc O O O O O O", "tags": "111011001000011111000100110010101011101010011011010000000011000001111111212212121112222111212211112111111221122112221222212122221122111211222112111111111111111111111111111", "positions_angstrom": [[1.94, 4.151, 12.549], [10.194, 4.689, 9.447], [1.332, 0.661, 9.277], [2.556, 7.418, 8.67], [0.445, 4.673, 12.872], [0.293, 0.984, 14.152], [2.048, 0.667, 7.843], [3.734, 3.728, 5.909], [1.31, 9.61, 9.8], [0.396, 8.59, 7.625], [4.088, 7.032, 8.319], [5.14, 9.681, 6.79], [4.251, 5.845, 7.232], [2.326, 1.357, 10.31], [0.532, 8.468, 13.78], [7.632, 4.087, 12.305], [0.168, 7.296, 9.768], [0.212, 5.882, 11.837], [7.866, 5.01, 7.52], [4.957, 4.532, 6.594], [5.914, 10.472, 7.992], [8.282, 10.474, 9.163], [1.022, 4.642, 8.483], [4.654, 8.32, 7.53], [8.344, 1.794, 13.475], [6.41, 9.092, 10.242], [7.579, 8.41, 7.821], [7.849, 2.363, 8.26], [8.611, 2.798, 12.255], [9.134, 9.117, 5.748], [0.1, 5.244, 14.336], [1.551, 3.405, 7.571], [6.906, 4.302, 9.86], [1.189, 8.236, 8.973], [8.567, 0.072, 15.343], [9.993, 6.011, 10.418], [2.278, 0.626, 19.384], [7.139, 3.821, 8.34], [3.609, 5.721, 11.569], [9.204, 5.132, 5.377], [2.871, 4.32, 11.226], [6.347, 9.361, 5.715], [3.873, 10.435, 6.117], [2.188, 4.596, 9.719], [5.603, 9.516, 11.602], [7.524, 7.031, 5.634], [6.147, 6.12, 11.814], [10.391, 1.416, 9.157], [2.306, 0.413, 6.259], [4.788, 0.409, 11.279], [7.704, 5.474, 5.972], [7.001, 9.549, 8.815], [0.225, 5.644, 5.765], [2.143, 3.384, 6.029], [7.676, 8.526, 6.195], [5.615, 3.677, 7.81], [6.231, 4.824, 5.565], [2.024, 1.841, 5.526], [4.952, 6.73, 9.613], [8.47, 2.03, 10.838], [0.423, 7.21, 5.309], [0.58, 5.734, 7.358], [1.295, 9.807, 5.593], [1.266, 4.502, 5.2], [0.193, 8.676, 6.034], [4.788, 6.739, 11.228], [7.266, 5.169, 11.164], [8.764, 1.489, 9.347], [8.43, 6.195, 10.7], [9.333, 1.353, 14.708], [3.912, 6.026, 17.207], [3.458, 1.369, 11.477], [9.132, 6.896, 22.965], [6.09, 10.392, 18.926], [7.382, 9.649, 24.739], [5.634, 8.36, 24.359], [3.822, 8.232, 20.667], [2.136, 4.376, 22.775], [0.374, 0.232, 21.126], [3.886, 1.966, 24.798], [9.081, 0.385, 19.273], [3.96, 0.59, 17.354], [8.865, 8.03, 19.011], [9.138, 3.118, 24.363], [0.383, 0.532, 23.265], [5.64, 4.368, 22.778], [0.388, 1.966, 24.792], [5.686, 5.454, 19.229], [0.461, 3.059, 20.741], [3.49, 3.258, 20.348], [9.132, 8.361, 24.358], [9.176, 9.382, 20.58], [3.879, 9.65, 24.733], [7.383, 7.209, 24.786], [5.464, 2.422, 19.378], [0.67, 8.468, 19.981], [3.879, 5.588, 21.085], [4.031, 0.206, 21.201], [7.384, 5.777, 23.259], [5.543, 4.039, 20.65], [1.99, 5.947, 19.153], [8.959, 5.566, 19.141], [2.282, 9.615, 20.711], [7.3, 0.318, 21.12], [3.942, 6.726, 19.284], [3.881, 7.211, 24.785], [3.884, 4.406, 24.731], [3.538, 2.113, 18.59], [0.088, 6.875, 18.692], [0.379, 9.652, 24.73], [3.882, 5.78, 23.259], [9.195, 4.19, 20.598], [7.504, 3.037, 20.646], [7.388, 1.964, 24.8], [3.884, 0.532, 23.271], [0.385, 4.407, 24.726], [0.11, 3.651, 16.996], [5.638, 9.619, 22.78], [2.134, 6.899, 22.961], [5.638, 3.115, 24.366], [2.136, 1.647, 22.977], [3.238, 8.583, 18.11], [5.633, 6.893, 22.969], [0.287, 5.621, 21.116], [2.131, 9.622, 22.775], [9.136, 4.372, 22.776], [2.137, 3.118, 24.361], [5.637, 1.643, 22.984], [5.062, 9.449, 17.463], [2.701, 9.696, 15.413], [9.134, 1.647, 22.979], [7.385, 0.53, 23.272], [1.644, 2.969, 18.275], [6.883, 4.536, 16.252], [7.366, 5.474, 21.175], [2.133, 8.363, 24.354], [2.023, 4.087, 15.958], [5.646, 9.428, 20.704], [0.383, 5.782, 23.253], [7.388, 4.405, 24.734], [9.128, 9.622, 22.779], [0.36, 1.476, 19.32], [7.343, 1.503, 19.339], [0.384, 7.211, 24.781], [0.552, 8.056, 17.001], [0.011, 7.085, 15.172], [5.688, 7.932, 18.888], [7.506, 9.109, 14.587], [7.032, 1.948, 17.269], [2.259, 6.688, 15.125], [2.79, 0.781, 12.829], [5.905, 2.446, 14.781], [1.609, 10.101, 13.846], [10.423, 5.639, 16.963], [10.093, 3.375, 12.448], [1.964, 4.49, 20.679], [9.476, 2.973, 18.645], [0.567, 0.619, 17.434], [4.551, 8.248, 11.792], [7.346, 8.274, 20.983], [1.813, 9.677, 17.147], [3.832, 2.98, 11.369], [3.17, 5.38, 15.767], [7.325, 6.772, 19.59], [6.071, 3.07, 16.32], [4.454, 3.317, 17.038], [6.032, 9.017, 15.866], [4.354, 4.984, 14.653], [8.57, 7.5, 14.912], [6.601, 9.58, 12.881], [9.559, 2.621, 15.718]]}, "structure_after_r2SCAN": {"cell_angstrom": [10.5, 10.5, 30.0], "elements": "O O Si O Si O O O O O Si Si O O O O O O O Si O O Si O O O O O Si O O O O Si O Si O Si O O Si O O O Si O O O Si O Si Si Si Si Si O O O O O O O O O Si Si Si Si O Si O Si O O O Hf O O O O O O O Hf Hf O O O O O Hf Hf O O O O O O Hf Hf O O Hf O Hf O O Hf Hf O Hf Hf O O Hf O Hf O O Hf O O O O O O Hf O Hf O O Hf O O O Hf O Hf Hf O O Hf Hf O O Sn O Sn O O O O Sn O O Sn O O O O Sn O Tc Sn Tc O O O O O O", "tags": "111011001000011111000100110010101011101010011011010000000011000001111111212212121112222111212211112111111221122112221222212122221122111211222112111111111111111111111111111", "positions_angstrom": [[1.896, 4.224, 12.551], [10.183, 4.677, 9.438], [1.306, 0.665, 9.255], [2.556, 7.418, 8.67], [0.359, 4.612, 12.852], [0.24, 0.907, 14.148], [2.048, 0.667, 7.843], [3.734, 3.728, 5.909], [1.303, 9.62, 9.8], [0.396, 8.59, 7.625], [4.088, 7.032, 8.319], [5.14, 9.681, 6.79], [4.251, 5.845, 7.232], [2.263, 1.424, 10.273], [0.312, 8.506, 13.497], [7.737, 4.139, 12.267], [0.21, 7.28, 9.8], [0.026, 5.826, 11.858], [7.866, 5.01, 7.52], [4.957, 4.532, 6.594], [5.914, 10.472, 7.992], [8.278, 10.462, 9.18], [1.022, 4.642, 8.483], [4.654, 8.32, 7.53], [8.277, 1.721, 13.373], [6.362, 9.071, 10.205], [7.579, 8.41, 7.821], [7.849, 2.363, 8.26], [8.605, 2.773, 12.211], [9.134, 9.117, 5.748], [-0.057, 5.18, 14.324], [1.551, 3.405, 7.571], [6.887, 4.281, 9.863], [1.189, 8.236, 8.973], [8.468, 0.109, 15.328], [9.943, 6.012, 10.381], [2.005, 1.044, 19.069], [7.139, 3.821, 8.34], [3.579, 5.752, 11.562], [9.204, 5.132, 5.377], [2.84, 4.353, 11.23], [6.347, 9.361, 5.715], [3.873, 10.435, 6.117], [2.17, 4.622, 9.724], [5.537, 9.541, 11.53], [7.524, 7.031, 5.634], [6.133, 6.101, 11.808], [10.369, 1.407, 9.116], [2.306, 0.413, 6.259], [4.711, 0.416, 11.172], [7.704, 5.474, 5.972], [7.001, 9.549, 8.815], [0.225, 5.644, 5.765], [2.143, 3.384, 6.029], [7.676, 8.526, 6.195], [5.615, 3.677, 7.81], [6.231, 4.824, 5.565], [2.024, 1.841, 5.526], [4.95, 6.719, 9.611], [8.446, 2.035, 10.794], [0.423, 7.21, 5.309], [0.58, 5.734, 7.358], [1.295, 9.807, 5.593], [1.266, 4.502, 5.2], [0.193, 8.676, 6.034], [4.782, 6.741, 11.222], [7.27, 5.19, 11.128], [8.752, 1.48, 9.322], [8.371, 6.243, 10.572], [9.266, 1.343, 14.637], [3.706, 6.501, 16.845], [3.413, 1.399, 11.414], [8.844, 7.244, 22.576], [5.693, 10.75, 18.54], [7.094, 9.996, 24.349], [5.347, 8.708, 23.969], [3.557, 8.544, 20.418], [1.849, 4.724, 22.386], [0.083, 0.589, 20.736], [3.598, 2.314, 24.408], [8.779, 0.812, 18.909], [3.559, 0.893, 16.934], [8.585, 8.426, 18.656], [8.85, 3.465, 23.974], [0.096, 0.88, 22.875], [5.352, 4.716, 22.389], [0.1, 2.314, 24.403], [5.392, 5.821, 18.853], [0.191, 3.414, 20.386], [3.211, 3.629, 19.934], [8.845, 8.708, 23.968], [8.883, 9.779, 20.202], [3.592, 9.998, 24.344], [7.096, 7.556, 24.396], [5.174, 2.792, 18.982], [0.378, 8.822, 19.659], [3.609, 5.911, 20.726], [3.758, 0.555, 20.804], [7.096, 6.125, 22.869], [5.266, 4.403, 20.264], [1.743, 6.275, 18.795], [8.646, 5.963, 18.765], [2.016, 9.96, 20.317], [6.993, 0.658, 20.724], [3.65, 7.08, 18.982], [3.593, 7.558, 24.395], [3.596, 4.753, 24.341], [3.267, 2.444, 18.198], [-0.182, 7.23, 18.422], [0.092, 9.999, 24.34], [3.594, 6.127, 22.869], [8.91, 4.54, 20.167], [7.233, 3.389, 20.204], [7.1, 2.312, 24.41], [3.597, 0.88, 22.881], [0.098, 4.755, 24.337], [-0.034, 3.998, 16.532], [5.35, 9.966, 22.391], [1.847, 7.246, 22.571], [5.35, 3.462, 23.976], [1.849, 1.994, 22.587], [2.901, 8.994, 18.007], [5.346, 7.24, 22.579], [-0.003, 5.992, 20.679], [1.844, 9.97, 22.386], [8.848, 4.719, 22.386], [1.849, 3.466, 23.972], [5.349, 1.991, 22.594], [4.7, 9.756, 17.101], [2.58, 9.599, 15.201], [8.847, 1.994, 22.59], [7.098, 0.877, 22.882], [1.418, 3.291, 17.846], [6.79, 4.746, 15.71], [7.068, 5.818, 20.782], [1.845, 8.71, 23.965], [2.001, 4.383, 15.672], [5.332, 9.747, 20.34], [0.095, 6.129, 22.864], [7.101, 4.752, 24.344], [8.84, 9.969, 22.389], [0.078, 1.851, 18.931], [6.983, 1.808, 18.97], [0.097, 7.559, 24.391], [0.352, 8.346, 16.711], [-0.171, 7.197, 14.975], [5.374, 8.295, 18.551], [7.386, 9.219, 14.486], [6.785, 2.21, 16.859], [2.08, 6.866, 14.662], [2.73, 0.781, 12.746], [5.664, 2.637, 14.345], [1.512, 10.046, 13.612], [10.209, 5.979, 16.698], [10.126, 3.244, 12.436], [1.679, 4.822, 20.302], [9.331, 3.448, 18.232], [0.284, 0.871, 17.139], [4.526, 8.252, 11.775], [7.058, 8.626, 20.623], [1.563, 9.991, 16.838], [3.788, 3.007, 11.374], [3.093, 5.702, 15.417], [7.037, 7.15, 19.218], [5.897, 3.334, 15.846], [4.336, 3.649, 16.637], [5.826, 9.217, 15.646], [4.336, 5.324, 14.359], [8.388, 7.569, 14.726], [6.548, 9.69, 12.773], [9.446, 2.712, 15.485]]}, "run_times": ["melt and quench of 2 cells with the learned potential PET-MAD, 64 runs (171 atoms): 4,347 to 7,940 s each on 4 vCPUs (AMD EPYC).", "r²SCAN relaxation, 126 runs (171 atoms): 133 to 1,594 s each on 16 vCPUs (AMD EPYC, Intel Xeon).", "HSE06 single point, 4 runs (171 atoms): 742 to 1,314 s each on 16 vCPUs (AMD EPYC)."]}